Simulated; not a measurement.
{"formula": "Ca2Mg2GeSi", "space_group": "P4mm", "property": "point defect", "of": {"defect": "Si vacancy"}, "method": {"name": "r²SCAN supercell at one k-point, searched from several starting structures in PBEsol, corrected for its size, and set against HSE06's band edges", "program": "VASP 6.6.1, with our DFT code for the band edges and the permittivity, and pydefect 0.10.1 for the correction", "known_error": "Seven anion vacancies' levels were 0.6 eV from measured ones on average; formation energies were 0.5 eV off for Schottky and Frenkel pairs, nearly all in halides, and a like calculation of neutral oxygen vacancies was 0.8 eV off."}, "notes": ["Charges from +4 to +2 were calculated, in a supercell of 48 atoms whose images lie 11.4 Å apart. There, at one mean-value k-point, away from Γ, VASP relaxed five defect structures with PBEsol, and then, with r²SCAN, the best at each charge that the defect held. A relaxation stops, often at its first step in the second functional, once it is predicted to gain under 4 meV more in the first or 8 meV in the second, and that gain is counted. One that runs out of steps may have up to 50 meV left. The size correction (after Kumagai and Oba) uses a static permittivity of 23 to 27 by axis, from our DFT code's perturbation theory with r²SCAN. That functional gives this crystal a direct gap of only 0.32 eV, so the permittivity is a rough one, from a coarse k-mesh that avoids the points of high symmetry."], "caution": "Some of these results are doubtful; see the notes after them.", "values": {"host_band_gap_eV": 0.5, "stable_charges": [2, 1, 0], "further_charges_may_be_stable": true, "transition_levels": [{"charges": "+2/+1", "above_valence_band_eV": 0.45, "below_conduction_band_eV": 0.04, "kind": "shallow donor"}, {"charges": "+1/0", "above_valence_band_eV": 0.48, "below_conduction_band_eV": 0.01, "kind": "shallow donor"}], "formation_energy_with_fermi_level_at_valence_band_top_eV": {"+2": 0.93, "+1": 1.38, "0": 1.87}, "formation_energy_with_fermi_level_in_mid_gap_eV": 1.43, "growth_for_these_energies": {"favours_the_defect": "most", "chemical_potentials_from_elements_at_0_K_eV": {"Si": -1.18}, "in_equilibrium_with": ["the phases into which the crystal would decompose, in its place", "solid CaMgGe from the Materials Project", "solid CaMgSi from the Materials Project", "solid Ca₂Ge from the Materials Project", "solid CaMg₂ from the Materials Project"]}, "opposite_growth": {"chemical_potentials_from_elements_at_0_K_eV": {"Si": -0.06}, "in_equilibrium_with": ["the phases into which the crystal would decompose, in its place", "solid CaMgSi from the Materials Project", "solid CaSi₂ from the Materials Project", "solid Mg₂Si from the Materials Project"], "adds_to_formation_energy_eV": 1.12}}, "structure": {"cell": {"a": 4.391, "c": 7.295}, "sites": [["Ca", "1a", 0, 0, 0], ["Ca", "1b", 0.5, 0.5, 0.3086], ["Mg", "2c", 0.5, 0, 0.6554], ["Ge", "1a", 0, 0, 0.4214], ["Si", "1b", 0.5, 0.5, 0.8853]], "relaxed_in": "r²SCAN", "starting_structure": "a calculated one from the Open Quantum Materials Database"}, "ground_state": {"method": "r²SCAN", "program": "our DFT code", "energy_above_hull_meV_per_atom": 24, "magnetic_order": "none"}, "notes_on_the_results": {"notes": ["Aligned by the mean electrostatic potential, HSE06's valence-band top lies 0.16 eV below r²SCAN's, and its conduction-band bottom 0.06 eV above r²SCAN's, whose gap is 0.28 eV with the supercell's settings. Unless it is said below, a deep level stays put while those edges move, so its depth changes by that edge's shift.", "The level (+2/+1) is shallow: no supercell had that charge, and a hydrogen-like model with a calculated band mass of 0.52 free-electron masses binds it by roughly 0.044 eV. The level (+1/0) is shallow: no supercell had that charge, and a hydrogen-like model with a calculated band mass of 0.52 free-electron masses binds it by roughly 0.011 eV.", "At a charge of +2, its 4 nearest Mg (at first 2.76 Å away) move about 0.05 Å outwards, and its 5 nearest Ca (at first 3.09 to 3.22 Å away) move about 0.15 Å outwards.", "These energies put the crystal 24 meV per atom above its competing phases of other formulas, which is within the functional's error, so it is taken as level with them, which narrows the chemical potentials' range or fixes them.", "No run was made at a charge of +1 and 0, so a deeper state there isn't ruled out. No run was made at a negative charge, since the search stops where PBEsol shows no level of the defect's own for more electrons, so such a state isn't ruled out.", "The remaining notes are on the crystal's structure and ground state.", "In r²SCAN, a gap as narrow as this crystal's is often half the real one, or less."]}, "run_times": {"this_property": ["Our DFT code, r²SCAN single point (6 atoms, 64 k-points): 7 s on 4 vCPUs (Intel Xeon).", "Our DFT code, HSE06 single point with band energies, 6 runs (6 atoms, 108 k-points): from 31 s (bands at 4 k-points) to 97 s (bands at 6 k-points) on 16 vCPUs, summing to 6.1 min.", "Our DFT code, r²SCAN single point with band energies (6 atoms, 128 k-points, bands at 4 k-points): 9 s on 4 vCPUs (Intel Xeon).", "Our DFT code, r²SCAN DFPT permittivity and Born charges with their ground state (6 atoms, 75 k-points): 3.2 min on 4 vCPUs (Intel Xeon).", "Our DFT code, r²SCAN DFPT Γ-point phonons with their ground state (6 atoms, 75 k-points): 10 min on 4 vCPUs (Intel Xeon).", "pydefect, finite-size charge corrections, 6 runs: 2 s each on 4 vCPUs, summing to 12 s.", "Its runs, timed or not, include those on the perfect crystal, and any on an element, but not those behind its hull of competing phases."]}}